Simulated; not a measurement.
{"formula": "CdMn(CO3)2", "space_group": "R-3", "property": "relaxed structure and formation energy", "method": {"name": "r²SCAN+U (U = 1.7 eV on Mn)", "program": "dft", "known_error": "On oxides and halides with a U in our tests, it missed measured formation enthalpies by 0.03 eV per atom and volumes by 1% on average. Its competing phases and elements may have used any of our builds. Put on one zero, their energies agreed within 0.13 meV per atom in nine of ten, but about one magnetic run in fifty ended in another state."}, "notes": ["A learned potential took the relaxation's first steps, and DFT finished it. No distortion of lower symmetry was looked for, except any that an order of spins or orbitals brings, so the crystal may be unstable against one.", "The hull is built from a list of measured and predicted phases of these elements, in the same method. Most of those were relaxed by a learned potential and then loosely by DFT, which in a few left the potential's cell as it was.", "The energies of the metals with a U, and of O₂, F₂ and Cl₂, each have a shift that is fitted to measured formation enthalpies.", "Our list of phases has no other structure of this formula, so none was compared.", "Its gap is called direct or indirect in the zone of the magnetic cell, which is twice as large as the crystal's primitive cell and folds its bands.", "In our tests on oxides of divalent Mn or Ni, the gap in r²SCAN with a U was mostly too narrow, by up to 1.8 eV.", "r²SCAN+U can choose the wrong magnetic order, or give one to a crystal that really has none."], "structure": {"cell": {"a": 4.864, "c": 15.935}, "sites": [["Cd", "3a", 0, 0, 0], ["Mn", "3b", 0, 0, 0.5], ["C", "6c", 0, 0, 0.2477], ["O", "18f", 0.0156, 0.2718, 0.2478]], "relaxed_in": "r²SCAN+U (U = 1.7 eV on Mn)", "before_relaxation": {"source": "a calculated one from the Open Quantum Materials Database", "space_group": "R-3", "cell": {"a": 4.877, "c": 15.402}, "sites": [["Cd", "3a", 0, 0, 0], ["Mn", "3b", 0, 0, 0.5], ["C", "6c", 0, 0, 0.248], ["O", "18f", 0.0196, 0.2744, 0.2481]]}}, "values": {"formation_energy_eV_per_atom": -1.728, "energy_above_hull_meV_per_atom": 0, "band_gap_eV": 3.36, "gap_is_direct": false, "least_direct_gap_eV": 3.45, "density_g_per_cm3": 4.38, "volume_Å3_per_atom": 10.89, "magnetic_order": "antiferromagnetic", "kind_of_order_is_decided_in_this_method": true, "net_moment_μB_per_formula_unit": 0.0, "dimensions_of_bonding": 3, "is_polar": false, "nearest_neighbours_Å": {"C–O": 1.29, "Mn–O": 2.19, "Cd–O": 2.31}, "neighbours": {"Cd": "6 O at 2.31 Å [CdO₆ octahedron]", "Mn": "6 O at 2.19 Å [MnO₆ octahedron]", "C": "3 O at 1.29 Å", "O": "1 C at 1.29 Å, 1 Mn at 2.19 Å and 1 Cd at 2.31 Å"}, "shortest_distances_of_other_pairs_Å": {"Cd–Mn": 3.87}, "lowest_mixture_of_other_formulas": [{"formula": "CdCO3", "space_group": "R-3c", "share_of_atoms": 0.5, "formation_energy_eV_per_atom": -1.596, "structure_is_from": "the Materials Project"}, {"formula": "MnCO3", "space_group": "R-3c", "share_of_atoms": 0.5, "formation_energy_eV_per_atom": -1.855, "structure_is_from": "the Materials Project"}], "energy_above_that_mixture_meV_per_atom": -2}, "notes_on_the_results": {"notes": ["Through its 6 O, Cd shares corners with 6 Mn and 6 C. Through its 6 O, Mn shares corners with 6 Cd and 6 C. Through its 3 O, C shares corners with 3 Cd and 3 Mn.", "The formation energy is relative to hcp Cd, Mn's fitted energy, graphite and O₂'s fitted energy.", "Occupations of the d shells' natural orbitals, out of 1 for each spin, with U = 1.7 eV on Mn: Mn, majority 1.00 × 3, 0.99 × 2 and minority 0.08 × 2, 0.02 × 3."]}, "run_times": {"relaxation_and_ground_state": ["The learned potential PET-OMat, first guess at the structure, which DFT may not use (10 atoms): 7 s on 4 vCPUs (Intel Xeon).", "r²SCAN+U single point, 5 runs (spin-polarised): from 11 s (10 atoms, 98 k-points) to 28 s (20 atoms, 32 k-points, light settings) on 4 vCPUs (Intel Xeon), summing to 96 s.", "r²SCAN+U single point, 3 runs (spin-polarised): from 10 s (10 atoms, 432 k-points) to 35 s (20 atoms, 256 k-points) on 16 vCPUs (Intel Xeon), summing to 56 s.", "r²SCAN+U relaxation (10 atoms, 98 k-points, spin-polarised, 6 steps): 16 s on 16 vCPUs (Intel Xeon).", "r²SCAN+U single point with band energies, 3 runs (20 atoms, 256 k-points, spin-polarised): from 37 s (bands at 186 k-points) to 63 s (bands at 52 k-points) on 16 vCPUs (Intel Xeon), summing to 2.3 min.", "Together these used 63 vCPU-minutes."]}}